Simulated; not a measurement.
{"formula": "RbTiO(AsO4)", "space_group": "Pna2_1", "property": "the electronic and static permittivities, Born charges and optical vibrations at Γ", "method": {"name": "the dielectric response, starting from the crystal as relaxed in r²SCAN+D4", "program": "our DFT code", "run_in": "r²SCAN+D4", "as_run": ["Our DFT code calculated the response to a field by perturbation theory in r²SCAN, and the vibrations at Γ from displacements in r²SCAN+D4, for the relaxed crystal."], "by_quantity": ["birefringence: r²SCAN, of the electrons alone, at long wavelengths; in size", "electronic permittivity: r²SCAN", "refractive index: r²SCAN, of the electrons alone, at long wavelengths"], "in_general": "Perturbation theory gives the electronic permittivity and, except in most magnets, the Born charges. Where it can't take the ground state's functional, another stands in. Harmonic vibrations give the ions' part. Against measurements, r²SCAN's electronic permittivity was typically 5% off (HSE06's 2%), at worst 31% high or 66% low, and the top frequency 3%. Across 120 crystals, r²SCAN's static permittivity was typically 4% off below 20, and 21% above. Our DFT code gives the electrons' response and force constants. A repeat uses VASP. Our own scripts take slopes where runs give only forces or Berry phases, impose symmetry and sum rules, find the modes, and apply Gonze and Lee's formulas."}, "notes": ["Our DFT code calculated the response to a field by perturbation theory in r²SCAN, and the vibrations at Γ from displacements in r²SCAN+D4, for the relaxed crystal."], "values": {"electronic_permittivity": "3.59 (in r²SCAN)", "static_permittivity": 19.3, "refractive_index": "1.894 (in r²SCAN)", "birefringence": "0.111 (in r²SCAN)", "lowest_optical_vibration_at_Γ_in_cm⁻¹": 40, "highest_vibration_at_Γ_without_the_longitudinal_shift_in_cm⁻¹": 938, "highest_vibration_at_Γ_with_the_longitudinal_shift_in_cm⁻¹": 939}, "structure": {"cell": {"a": 13.236, "b": 6.68, "c": 10.728}, "sites": [["Rb", "4a", 0.1099, 0.1915, 0], ["Rb", "4a", 0.1172, 0.7824, 0.2464], ["Ti", "4a", 0.1277, 0.5048, 0.5679], ["Ti", "4a", 0.2469, 0.7646, 0.8191], ["As", "4a", 0.0008, 0.3302, 0.3135], ["As", "4a", 0.1797, 0.0071, 0.5611], ["O", "4a", 0.0096, 0.5384, 0.6796], ["O", "4a", 0.0125, 0.4928, 0.4305], ["O", "4a", 0.0999, 0.8229, 0.8355], ["O", "4a", 0.1052, 0.1873, 0.2933], ["O", "4a", 0.1066, 0.2065, 0.5936], ["O", "4a", 0.1095, 0.8057, 0.5243], ["O", "4a", 0.2175, 0.5626, 0.6841], ["O", "4a", 0.2178, 0.45, 0.4346], ["O", "4a", 0.2404, 0.5445, 0.9394], ["O", "4a", 0.2429, 0.4627, 0.1831]], "relaxed_in": "r²SCAN+D4", "starting_structure": "a measured one from the Crystallography Open Database"}, "notes_on_the_results": {"notes": ["Electronic permittivity ε∞, with the ions held: 3.43 along a, 3.49 along b and 3.85 along c, with a mean of 3.59. Well below the gap and above the vibrations, the mean gives a refractive index of 1.894, and the birefringence is 0.111.", "Born charges in e, as means over directions, with their range over an element's sites: Rb +1.28, Ti +5.68 to +6.00, As +3.89 to +3.97, O −2.81 to −1.96.", "Static permittivity, with the ions free and the cell held: 13.1 along a, 15.9 along b and 29.1 along c, with a mean of 19.3. Of the 15.8 that the ions add to the mean, 2.07 comes from the vibration at 169 cm⁻¹ (kinetic energy 45% Ti, 41% O and 13% As) and 1.64 from that at 219 cm⁻¹ (61% O, 19% Ti and 18% As). The lowest vibration that adds 0.1 or more is at 40 cm⁻¹ (37% Rb, 34% O, 14% As and 14% Ti), and adds 0.53. The polar vibrations' mean frequency, weighted by what each adds and taken over inverse squares, is 126 cm⁻¹.", "Optical vibrations at Γ, without the longitudinal shift, run from 40 to 938 cm⁻¹, and number 189. The lowest one's kinetic energy is 37% Rb, 34% O, 14% As and 14% Ti, and the highest one's 86% O and 11% As. With the field that a long polar wave brings, the highest frequency in any direction is 939 cm⁻¹."]}, "run_times": {"this_calculation": ["Our DFT code, r²SCAN+D4 finite-difference Γ-point phonons with their ground state (64 atoms, 12 k-points): 23 min on 16 vCPUs (Intel Xeon).", "Our DFT code, r²SCAN DFPT permittivity and Born charges with their ground state (64 atoms, 12 k-points, further k-points of its own for the field's response): 1.9 min on 16 vCPUs (Intel Xeon).", "Together these used 6.7 vCPU-hours."]}}